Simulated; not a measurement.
{"formula": "Ca2CuO3", "space_group": "Immm", "property": "relaxed structure and ground state", "method": {"name": "vdW-DF2", "program": "VASP 6.6.1", "in_general": "The crystal is relaxed with density functional theory in VASP, a plane-wave PAW code, using vdW-DF2, a nonlocal van der Waals functional, with spin. DFT starts from a learned potential's guess (PET-MAD or PET-OMat) where that lies near the starting structure, and from the starting structure too where the guess goes far. A few collinear magnetic orders are tried wherever a moment survives, and the relaxation keeps the starting symmetry unless such an order lowers it. All this is at 0 K, for perfectly ordered crystals, without zero-point energy, spin–orbit coupling or a Hubbard U. VASP gives the energies, forces and stresses, and our own optimiser moves the atoms and the cell, with the stress corrected for the finite cutoff."}, "values": {"volume_Å3_per_atom": 13.35, "density_g_per_cm3": 3.97, "formation_energy_eV_per_atom": -2.52, "band_gap_eV": 0.31, "least_direct_gap_eV": 0.52, "magnetic_order": "antiferromagnetic", "net_spin_moment_μB_per_formula_unit": 0.0, "largest_atomic_spin_moment_μB": 0.29}, "structure": {"cell": {"a": 3.323, "b": 3.886, "c": 12.409}, "sites": [["Ca", "4i", 0, 0, 0.3502], ["Cu", "2a", 0, 0, 0], ["O", "2d", 0.5, 0, 0.5], ["O", "4i", 0, 0, 0.1619]], "relaxed_in": "vdW-DF2", "starting_structure": "a measured one from the Crystallography Open Database", "before_relaxation": {"space_group": "Immm", "cell": {"a": 3.259, "b": 3.779, "c": 12.239}, "sites": [["Ca", "4i", 0, 0, 0.35], ["Cu", "2a", 0, 0, 0], ["O", "2d", 0.5, 0, 0.5], ["O", "4i", 0, 0, 0.16]]}}, "measured": ["Measured at an unlisted temperature: a = 3.259 Å, b = 3.779 Å and c = 12.239 Å (Teske and Müller-Buschbaum, Zeitschrift für anorganische und allgemeine Chemie, 1971; COD 2002257). The relaxed volume is 6.3% larger. In the measured cell, the relaxed fractional coordinates put every atom within 0.03 Å of its measured place."], "notes_on_the_results": {"notes": ["Relaxed Ca₂CuO₃: space group Immm, 6 atoms in the primitive cell, 13.35 Å³ per atom, 3.97 g/cm³", "Neighbours: Ca has 7 O (1 at 2.34, 2 at 2.49 and 4 at 2.56 Å). Cu has 4 O (2 at 1.94 and 2 at 2.01 Å) [CuO₄ square]. O1 has 2 Cu at 1.94 Å (180° apart) and 4 Ca at 2.49 Å. O2 has 1 Cu at 2.01 Å and 5 Ca (1 at 2.34 and 4 at 2.56 Å). The shortest Ca–Cu distance is 3.16 Å, Ca–Ca 3.32 Å and Cu–Cu 3.32 Å.", "Formation energy: −2.520 eV per atom, from fcc Ca (space group Fm-3m), fcc Cu (space group Fm-3m) and O₂ molecules.", "Magnetism: antiferromagnetic, with no net moment. Spins are parallel out to 3.32 Å, and opposed in all of the Cu–Cu pairs at 3.89 Å and in all at 5.11 Å. The spins form alternating (011) layers, 3.7 Å apart. The pairs that O bridges at over 140° are Cu–O–Cu at 3.89 Å (180°), all opposed. The moments within atomic spheres, whose radii are about 0.4 of each atom's shortest bond and so grow with it, are Cu ±0.29, O2 ±0.05 μB.", "This is the lowest state found from six collinear starts. On the structure relaxed from parallel spins, rougher runs with fewer k-points give the states these energies in meV per Cu, by the share of Cu–Cu pairs that are opposed: this order (none at 3.32 Å and all at 3.89 Å), −6.3; all at 3.32 Å and all at 3.89 Å, −6.1; no moments, 0. With the full k-points, and relaxed only where that promised a gain, this state lies 16.9 meV per Cu below the state without moments. Relaxing this order promised next to no gain, so its structure is the one to which the parallel start relaxed. In the list, the state at 0 is a metal.", "Band gap (vdW-DF2): 0.31 eV, indirect. The least direct gap is 0.52 eV. That is in the zone of the magnetic cell, which is twice as large as the crystal's primitive cell and folds its bands."]}, "run_times": {"this_calculation": ["VASP, vdW-DF2 single point, 12 runs: from 25 s (6 atoms, 64 k-points, spin-polarised, light settings) to 3.6 min (12 atoms, 288 k-points, spin-polarised) on 16 vCPUs, summing to 15 min.", "The learned potential PET-OMat, finite-difference Hessian to precondition DFT's relaxation (6 atoms): 7 s on 4 vCPUs (AMD EPYC).", "VASP, vdW-DF2 relaxation (6 atoms, 243 k-points, 4 steps): 1.7 min on 16 vCPUs (AMD EPYC).", "VASP, vdW-DF2 single point with band energies (12 atoms, 288 k-points, bands at 419 k-points, spin-polarised): 14 min on 16 vCPUs (Intel Xeon).", "Together these used 8.2 vCPU-hours."]}}